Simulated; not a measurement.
{"formula": "BiSbF8", "space_group": "P2_1/m", "property": "Seebeck coefficient against doping and temperature", "of": {"carriers": "electrons"}, "method": {"name": "Boltzmann equation at a constant relaxation time, on r²SCAN's bands with spin–orbit coupling and without rVV10", "program": "The DFT code and BoltzTraP2 26.3.1", "known_error": "In our only tests with gaps over 1 eV in r²SCAN, on three oxides and TiCoSb, whose gaps reach 2.2 eV, it fell short of all 14 measured coefficients, typically by a third."}, "notes": ["BoltzTraP2 interpolated the bands from 343 k-points that symmetry leaves distinct, and misses further points near the edges by about 1 meV.", "Each mass is that of one parabolic band with as many electrons and the same conductivity or Seebeck coefficient.", "The values without an axis are for grains of all orientations side by side. In so low a symmetry the axes are the conductivity's principal ones, which are found anew at each doping and temperature.", "While one sign of carrier conducts, the coefficient depends on how the relaxation time changes with energy, and not on its length. The second set of values has scattering in proportion to the density of states, which in doped crystals missed measurements by more, nearly always falling short, and sometimes had the wrong sign.", "The highest power factor is sought among the dopings of 10¹⁷ to 10²¹ per cm³ that give the coefficient the carriers' own sign, and leave the Fermi level within 0.5 eV of the gap.", "Doping only moves the Fermi level in the static crystal's bands, which is crude at 10²¹ per cm³. Phonon drag and polarons are left out, and whether the crystal can be so doped or so heated isn't calculated.", "The remaining notes are on the crystal's structure and ground state.", "Without spin–orbit coupling, the gap in r²SCAN+rVV10 of a compound of Pb, Bi or Po can be far wider than the real one, as it is in PbTe and Bi₂Te₃.", "With spin–orbit coupling a gap in r²SCAN+rVV10 is usually too narrow, so it needn't be nearer the real one than the gap without."], "values": {"net_doping_per_cm3": [1e+18, 1e+19, 1e+20, 1e+21], "seebeck_coefficient_microvolt_per_K": {"300 K": [-492, -297, -124, -36], "600 K": [-589, -391, -204, -69], "900 K": [-647, -449, -257, -97]}, "seebeck_coefficient_with_scattering_by_density_of_states_microvolt_per_K": {"300 K": [-437, -244, -81, 2], "600 K": [-525, -328, -141, -11], "900 K": [-578, -380, -187, -35]}, "seebeck_coefficient_by_axis_microvolt_per_K": {"best conducting": {"300 K": [-495, -299, -127, -36], "600 K": [-593, -395, -208, -68], "900 K": [-650, -452, -259, -95]}, "second": {"300 K": [-494, -299, -127, -46], "600 K": [-596, -399, -212, -83], "900 K": [-659, -461, -269, -108]}, "third": {"300 K": [-484, -289, -113, 10], "600 K": [-563, -365, -174, -24], "900 K": [-611, -413, -218, -65]}}, "conductivity_over_relaxation_time_1e18_per_ohm_m_s": {"300 K": [0.029, 0.29, 2.8, 19], "600 K": [0.026, 0.26, 2.5, 17], "900 K": [0.022, 0.22, 2.1, 16]}, "conductivity_over_relaxation_time_by_axis_1e18_per_ohm_m_s": {"best conducting": {"300 K": [0.045, 0.45, 4.3, 32], "600 K": [0.041, 0.41, 4.0, 29], "900 K": [0.036, 0.36, 3.5, 26]}, "second": {"300 K": [0.026, 0.26, 2.5, 19], "600 K": [0.024, 0.24, 2.3, 18], "900 K": [0.021, 0.21, 2.1, 17]}, "third": {"300 K": [0.017, 0.17, 1.5, 4.8], "600 K": [0.013, 0.13, 1.2, 4.6], "900 K": [0.0097, 0.096, 0.88, 4.3]}}, "fermi_level_above_the_conduction_band_bottom_eV": {"300 K": [-0.08, -0.02, 0.07, 0.28], "600 K": [-0.23, -0.1, 0.03, 0.26], "900 K": [-0.4, -0.22, -0.03, 0.24]}, "conductivity_mass_in_electron_masses": {"300 K": [0.96, 0.97, 1.0, 1.5], "600 K": [1.1, 1.1, 1.1, 1.6], "900 K": [1.3, 1.3, 1.3, 1.8]}, "seebeck_mass_in_electron_masses": {"300 K": [0.99, 0.99, 1.0, 1.2], "600 K": [1.0, 1.0, 1.1, 1.2], "900 K": [1.1, 1.1, 1.1, 1.2]}, "highest_power_factor_over_relaxation_time_1e10_W_per_m_K2_s": {"300 K": 4.3, "600 K": 11, "900 K": 18}, "doping_at_that_power_factor_per_cm3": {"300 K": 8e+19, "600 K": 2e+20, "900 K": 4e+20}, "seebeck_coefficient_at_that_power_factor_microvolt_per_K": {"300 K": -136, "600 K": -142, "900 K": -159}, "gap_of_these_bands_eV": 4.07}, "structure": {"cell": {"a": 6.265, "b": 6.631, "c": 7.128, "beta": 105.08}, "sites": [["Bi", "2e", 0.0764, 0.25, 0.4198], ["Sb", "2e", 0.6901, 0.25, 0.8118], ["F", "2e", 0.446, 0.25, 0.9137], ["F", "2e", 0.506, 0.25, 0.5545], ["F", "2e", 0.8831, 0.25, 0.068], ["F", "2e", 0.9546, 0.25, 0.7208], ["F", "4f", 0.1954, 0.5309, 0.6088], ["F", "4f", 0.2868, 0.0341, 0.1986]], "relaxed_in": "r²SCAN+rVV10", "starting_structure": "a guess, made by putting other elements into another crystal's structure, and relaxing or resizing it with learned potentials"}, "ground_state": {"method": "r²SCAN+rVV10", "program": "dft", "energy_above_hull_meV_per_atom": 0, "magnetic_order": "none"}, "notes_on_the_results": {"notes": ["The bands have a gap of 4.07 eV, against a gap of 4.29 eV without spin–orbit coupling.", "Within 0.3 eV of their bottom, the conduction bands have minima at the zone-boundary point k = (0, 0, 0.5) (one valley). Here k is in the reciprocal axes of the conventional cell. Valleys with a barrier of under 15 meV between them count as one.", "The remaining notes are on the crystal's structure and ground state.", "The crystal's relaxation began in space group P-1 with 20 atoms in the primitive cell, and ended within 0.03 Å of the higher symmetry of space group P2_1/m.", "An estimate puts this formula's other structure higher. It rests on a stored DFT result in the DFT code's r²SCAN+D4, shifted by a fit to the scale of the DFT code's r²SCAN+rVV10. Only the shift depends on a structure that a learned potential relaxed."]}, "run_times": {"this_property": ["r²SCAN single point (20 atoms, 36 k-points): 15 s on 4 vCPUs (AMD EPYC).", "r²SCAN single point (20 atoms, 144 k-points): 10 s on 16 vCPUs (AMD EPYC).", "r²SCAN single point with band energies, 2 runs (20 atoms, 36 k-points): 9 s (bands at 37 k-points) and 14 s (bands at 101 k-points) on 16 vCPUs (AMD EPYC).", "r²SCAN+SOC single point with band energies, 3 runs (20 atoms, 36 k-points): from 44 s (bands at 74 k-points) to 73 s (bands at 155 k-points) on 16 vCPUs (AMD EPYC), summing to 3.1 min.", "BoltzTraP2, band interpolation and Boltzmann transport (20 atoms, 5 bands, 343 irreducible k-points): 4 s on 4 vCPUs (AMD EPYC).", "BoltzTraP2, band interpolation and search for valleys (20 atoms, 5 bands, 343 irreducible k-points): 2 s on 4 vCPUs (AMD EPYC).", "Together these used 60 vCPU-minutes."]}}